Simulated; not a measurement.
{"formula": "Fe5Sn", "space_group": "Cmmm", "property": "magnetic ground state among collinear orders", "method": {"name": "r²SCAN", "program": "dft", "known_error": "On metals of V to Ni other than oxides and halides in our tests, it told rightly whether a magnet has a net moment or is an antiferromagnet in 82 of 96, made strong magnets' net moments 14% too large on average, and gave moments to 13 of 22 that have no magnetic order. Its competing phases and elements may have used any of our builds. Put on one zero, their energies agreed within 0.13 meV per atom in nine of ten, but about one magnetic run in fifty ended in another state."}, "notes": ["The moments are spins alone, and a site's is that within a sphere whose radius is about 0.4 of its atom's shortest bond.", "A label such as Fe1 counts that element's sites, in the structure's order.", "The values with spin–orbit coupling rest on a further run, with no atom moved and the spins started along c. All the others leave it out.", "Moments that are too large can reverse the polarisation's sign, as they do in iron.", "r²SCAN puts the magnetic metals Cr, Fe and Co too low in energy beside many of their compounds, so one that has been made can seem unstable, most of all where that element is among its competing phases. r²SCAN puts grey tin, the reference for Sn, about 0.1 eV per atom too far below white tin, the metal (against the real difference in Mehl et al., arXiv:2010.07168). So a metal's formation energy can be about 0.1 eV too high for each Sn atom, as our fit to measured intermetallics also finds, with a wide scatter. That changes its energy above the hull only where elemental Sn is a competing phase.", "In our tests r²SCAN made most magnetic metals' net moments too large, a few by over half. A weak moment can be several times too large, and even a large one may not be real."], "caution": "Some of these results are doubtful; see the notes after them.", "values": {"magnetic_order": "ferromagnetic", "kind_of_order_is_decided_in_this_method": true, "net_moment_μB_per_formula_unit": 13.08, "magnetisation_T": 1.93, "site_moments_μB": {"Fe1": 2.9, "Fe2": 2.78, "Fe3": 2.64, "Sn": -0.08}, "spin_polarisation_at_fermi_level_percent": -52, "with_spin_orbit": {"sizes_of_spin_moments_μB": {"Fe": {"from": 2.66, "to": 2.91}}, "net_spin_moment_μB_per_formula_unit": 13.17}, "without_it_on_the_same_k_points": {"sizes_of_spin_moments_μB": {"Fe": {"from": 2.66, "to": 2.92}}, "net_spin_moment_μB_per_formula_unit": 13.18}, "list_of_orders": [{"order": "parallel spins", "energy_meV_per_magnetic_atom": 0}, {"order": "spins opposed in none of the Fe3–Fe3 pairs at 2.46 Å, none of the Fe2–Fe2 pairs at 2.47 Å, half of the Fe2–Fe3 pairs at 2.48 Å and none of the Fe1–Fe2 pairs at 2.62 Å", "energy_meV_per_magnetic_atom": 125}, {"order": "spins opposed in half of the Fe3–Fe3 pairs at 2.46 Å, half of the Fe2–Fe2 pairs at 2.47 Å, none of the Fe2–Fe3 pairs at 2.48 Å and half of the Fe1–Fe2 pairs at 2.62 Å", "energy_meV_per_magnetic_atom": 151}, {"order": "spins opposed in all of the Fe3–Fe3 pairs at 2.46 Å, none of the Fe2–Fe2 pairs at 2.47 Å, half of the Fe2–Fe3 pairs at 2.48 Å and none of the Fe1–Fe2 pairs at 2.62 Å", "energy_meV_per_magnetic_atom": 227}]}, "structure": {"cell": {"a": 4.204, "b": 8.873, "c": 4.238}, "sites": [["Fe", "2a", 0, 0, 0], ["Fe", "4i", 0, 0.3229, 0], ["Fe", "4j", 0, 0.1778, 0.5], ["Sn", "2c", 0.5, 0, 0.5]], "relaxed_in": "r²SCAN", "starting_structure": "a calculated one from the Alexandria database"}, "ground_state": {"method": "r²SCAN", "program": "dft", "energy_above_hull_meV_per_atom": 54}, "notes_on_the_results": {"notes": ["By their coarse meshes of k-points, the list's energies can be several meV off.", "The polarisation is averaged over about 0.1 eV, and is negative since it favours the minority spin.", "This is the lowest state found from 26 collinear starts. The list's distances and energies, per Fe, are from rougher runs with fewer k-points, on the structure relaxed from parallel spins. With the two compared states relaxed and with the full k-points, the best other state lies 105 meV per Fe higher. The list leaves out further states, from +217 up."]}}